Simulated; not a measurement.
{"material": "amorphous Si₇₂Y₂₈ oxynitride with 60% N", "nominal_atomic_percent": {"N": 35.32, "O": 23.54, "Si": 29.62, "Y": 11.52}, "how_its_cells_were_made": "The learned potential PET-MAD-S 1.6 cooled 6 melts of about 101 atoms (starting temperature 3700 to 4100 K) at 81 to 91 K/ps, with its pressure corrected to DFT's, to 45% of their starting temperature, and then to 300 K in a few ps. VASP, in r²SCAN+rVV10 without spin, then relaxed each glass's atoms and volume at 0 K. Springs kept the hot anions from pairing. So fast a quench leaves more disorder than a real glass has, and the composition may really crystallise or unmix.", "cell": "Number 4 of 6. One cell's values scatter about the glass's.", "atoms_in_the_cell": {"N": 36, "O": 24, "Si": 30, "Y": 12}, "structure": {"method": "A learned potential's quench, last relaxed in r²SCAN+rVV10 by our DFT code.", "cubic_cell_side_angstrom": 10.775, "positions_angstrom": {"N": [[0.65, 9.06, 9.0], [6.23, 7.43, 2.42], [10.37, 5.2, 7.4], [10.19, 9.65, 6.89], [5.55, 3.22, 7.08], [3.96, 5.51, 8.38], [8.88, 5.96, 2.36], [8.56, 3.46, 8.55], [0.8, 1.05, 0.56], [4.83, 7.98, 8.12], [1.34, 1.18, 8.47], [0.67, 4.84, 1.49], [7.79, 7.43, 0.3], [3.67, 0.64, 1.14], [8.28, 8.21, 4.16], [9.6, 0.41, 9.54], [5.78, 9.8, 3.88], [7.58, 10.33, 2.31], [6.16, 5.96, 6.39], [3.72, 8.04, 2.92], [4.19, 8.2, 5.45], [4.23, 6.19, 0.65], [8.24, 3.73, 5.88], [4.04, 2.15, 4.86], [7.65, 2.05, 0.04], [10.66, 7.38, 0.32], [0.12, 3.29, 9.79], [0.21, 7.07, 3.2], [1.45, 1.22, 5.58], [7.77, 1.19, 7.66], [6.21, 1.88, 3.03], [2.03, 9.1, 0.78], [6.02, 4.19, 4.41], [2.02, 1.96, 2.98], [2.58, 9.71, 7.17], [6.64, 4.87, 1.42]], "O": [[7.72, 0.46, 5.09], [5.49, 0.41, 6.33], [2.94, 5.31, 4.83], [10.18, 2.16, 6.8], [0.15, 4.24, 4.94], [3.03, 10.37, 4.09], [4.79, 8.96, 0.49], [3.51, 10.38, 9.52], [4.28, 3.92, 2.5], [10.66, 10.28, 3.18], [6.54, 6.2, 9.01], [6.87, 10.61, 9.77], [9.27, 1.97, 3.25], [2.13, 4.95, 9.92], [2.41, 7.4, 9.62], [7.19, 9.34, 7.09], [1.93, 3.43, 7.25], [9.2, 6.11, 5.15], [1.2, 7.57, 6.5], [4.96, 3.65, 10.6], [2.45, 3.01, 0.51], [8.93, 8.33, 8.96], [9.26, 5.57, 9.84], [3.74, 1.41, 7.66]], "Si": [[4.98, 4.64, 1.14], [6.47, 4.29, 6.06], [7.06, 8.84, 3.13], [7.38, 6.41, 1.56], [2.62, 1.22, 4.37], [5.07, 2.98, 3.72], [8.6, 2.59, 7.17], [2.24, 1.56, 1.35], [1.2, 4.02, 0.14], [7.05, 0.09, 6.6], [9.73, 4.73, 5.91], [9.18, 7.18, 10.23], [2.73, 0.22, 8.26], [6.8, 0.4, 3.64], [4.77, 1.89, 6.43], [1.08, 2.07, 6.96], [3.91, 8.67, 6.97], [9.93, 9.74, 8.61], [1.0, 8.94, 7.27], [5.39, 6.35, 7.86], [7.95, 1.06, 9.46], [9.36, 6.97, 3.72], [9.9, 4.4, 8.82], [4.66, 7.66, 1.59], [3.31, 6.12, 9.87], [4.22, 9.2, 4.1], [0.28, 1.49, 9.81], [1.22, 8.24, 10.37], [10.59, 6.27, 1.73], [3.38, 9.98, 0.34]], "Y": [[8.53, 7.84, 6.46], [4.81, 6.25, 4.43], [1.48, 8.88, 2.92], [9.59, 0.6, 1.61], [3.58, 3.33, 8.86], [6.0, 0.81, 0.9], [1.7, 4.17, 3.44], [6.49, 8.52, 9.51], [7.96, 3.64, 3.17], [10.12, 0.61, 4.88], [7.11, 4.16, 9.98], [1.88, 5.54, 6.7]]}}, "density": {"method": "The volume that VASP's r²SCAN+rVV10 gave after the learned potential's quench.", "known_error": "It was 4% from the measured density (root mean square) in 45 oxide glasses and dense films.", "g_per_cm3": 3.71}, "thermal_conductivity": {"method": "Calculated by the harmonic theory of Allen and Feldman, in r²SCAN+rVV10 without spin, by our plane-wave PAW DFT code. That relaxed the cell's atoms again at its volume, to 0.003 eV/Å, and found its force constants by perturbation theory, at 500 eV and Γ. They were interpolated to 4×4×4 wavevectors, with the long-ranged forces of the Born charges. A mode's diffusivity sums its couplings to the others by the heat flux, and we gave that sum's delta function a Gaussian's standard deviation of 1.5 meV, which is four spacings of the lower half of the modes. The modes have Bose–Einstein statistics, and the structure is frozen at every temperature. Anharmonicity, the long free paths of sound waves, any electrons' heat and a film's interfaces are left out.", "known_error": "It usually reads low, and it failed its check on films. For about 55 bulk oxide glasses at room temperature, it gave a median 0.8 of the measured value, and 0.65 to 1.1 for eight in ten. About a quarter of those were measured as diffusivities, which we multiplied by our own heat capacities. For 19 oxide and nitride films the median was 0.8 too, but that range was 0.5 to 1.6, and it predicted the changes between one laboratory's films no better than assuming none. In–Zn and In–Ga–Zn oxides read 0.45 to 0.75, and no oxide of Hf or Zr could be checked. Other temperatures are nearly unchecked, and the cold values can be much lower still, as Si₃N₄'s was at 100 K.", "at_300_k_w_per_m_k": 0.963, "along_x_y_and_z_at_300_k_w_per_m_k": [0.95, 1.02, 0.922], "by_temperature_w_per_m_k": {"100 K": 0.401, "150 K": 0.607, "200 K": 0.762, "250 K": 0.877, "300 K": 0.963, "400 K": 1.08, "500 K": 1.15, "600 K": 1.19}}, "dielectric_response": {"method": "Perturbation theory in r²SCAN+rVV10 by our DFT code, on a shifted 2×2×2 mesh, with the ions' part from the harmonic modes at Γ. One soft mode can dominate that part in a cell.", "known_error": "These weren't themselves checked against measurements. In 356 oxide cells both constants were a median 2% above those of a method in VASP, whose static constant erred by about 25% against measured oxides. That one was 1.6 to 1.8 times too high for five of nine films with much La or Zr, and only 0.4 to 0.6 of the four highest measured constants, those of Nb₂O₅, SrTa₂O₆, LaLuO₃ and a bismuth borate.", "electronic_dielectric_constant": 3.93, "static_dielectric_constant": 16.3, "mean_born_charges_e": {"N": -2.47, "O": -2.21, "Si": 3.24, "Y": 3.73}}, "run_times": ["r²SCAN+rVV10 relaxation, perturbation theory with a field and Allen–Feldman sums in our DFT code (102 atoms): 429 s on 16 vCPUs (AMD EPYC)."]}